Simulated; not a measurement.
{"formula": "Sr2La4Mg2RuO12", "space_group": "I4/mmm", "property": "Bader charges", "method": {"name": "r²SCAN, with Bader's analysis of the density", "program": "our DFT code", "known_error": "In our tests on over 100 crystals, our DFT code's and VASP's mean charges of an element differed by 0.01 e in the median, and by about 0.3 e at most, in perchlorates, where our DFT code's match a calculation with all the electrons."}, "notes": ["Sites are numbered by element in the order of the structure's list, and are given only where an element's atoms differ by 0.05 e or more.", "A Bader charge is not an oxidation state: in a salt it's usually smaller, and in an alloy it also counts how the atoms share the space.", "Our own script averages the atoms' charges, and gives any maximum of the density on a bond between two like atoms of a non-metal or metalloid to those atoms.", "Electrons between the atoms, as in an electride, count as an atom's unless the density has a maximum there.", "The remaining notes are on the crystal's structure and ground state.", "Without a U, r²SCAN can turn an insulating oxide or halide with moments into a metal.", "r²SCAN can give a metal moments that are too large, or that the real one lacks, and can choose the wrong order."], "caution": "The crystal's structure or ground state is in some doubt; see the notes after the results.", "structure": {"cell": {"a": 3.88, "c": 37.847}, "sites": [["Sr", "4e", 0, 0, 0.4518], ["La", "4e", 0, 0, 0.1212], ["La", "4e", 0, 0, 0.2125], ["Mg", "4e", 0, 0, 0.3335], ["Ru", "2a", 0, 0, 0], ["O", "4c", 0, 0.5, 0], ["O", "4e", 0, 0, 0.055], ["O", "4e", 0, 0, 0.2741], ["O", "4e", 0, 0, 0.3899], ["O", "8g", 0, 0.5, 0.1669]], "relaxed_in": "r²SCAN", "starting_structure": "a calculated one from the Alexandria database"}, "values": {"mean_charges_e": {"Sr": 1.58, "La": 2.1, "Mg": 1.74, "Ru": 1.81, "O": -1.4}, "charges_of_unlike_sites_e": {"O1": -1.16, "O2": -1.32, "O3": -1.45, "O4": -1.49, "O5": -1.5}, "mean_basin_volumes_Å3": {"Sr": 15.8, "La": 18.4, "Mg": 4.1, "Ru": 10.2, "O": 13.4}}, "ground_state": {"method": "r²SCAN", "program": "our DFT code", "energy_above_hull_meV_per_atom": 51, "magnetic_order": "ferromagnetic", "kind_of_order_is_decided_in_this_method": false}, "notes_on_the_results": {"notes": ["The remaining notes are on the crystal's structure and ground state.", "Another structure of this formula, one from the Materials Project in space group P4/nmm, lies 9 meV per atom below the crystal.", "The magnetic order is undecided, since the lowest states are too close to rank with confidence.", "The Ru ions lie on a symmetry axis and, by a rough count from the net moment, may have their d level partly filled, and no run started from a Jahn–Teller distortion that alternates from ion to ion. So r²SCAN could have missed a gap that needs such a distortion, or an order of the orbitals or charges.", "The ground state leaves out spin–orbit coupling, which is strong on Ru, and can change or remove the moments, and with them the order and any gap."]}, "run_times": {"this_property": ["Our DFT code, r²SCAN single point with Bader charges (21 atoms, 324 k-points, spin-polarised): 61 s on 16 vCPUs (Intel Xeon)."]}}